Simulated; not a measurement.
{"formula": "BaSiN2", "space_group": "Cmce", "property": "effective masses", "method": {"name": "r²SCAN without spin–orbit coupling or phonons, as the bare bands' conductivity masses, averaged over each edge's carriers at 300 K", "program": "The DFT code and BoltzTraP2 26.3.1", "known_error": "In our tests against HSE06 with spin–orbit coupling, r²SCAN's mean masses were 8% off for the electrons of 12 semiconductors and 13% off for the holes of nine, which were mostly too light."}, "notes": ["A carrier's mass is the harmonic mean over directions.", "The distance to the next band is the least at one k-point, among the states within 0.1 eV of the edge.", "Coordinates of k are in the reciprocal axes of the conventional cell.", "The remaining notes are on the crystal's structure and ground state.", "The gap in r²SCAN is typically 20 to 30% too narrow, by our tests."], "structure": {"cell": {"a": 5.612, "b": 11.444, "c": 7.595}, "sites": [["Ba", "8f", 0, 0.1638, 0.0638], ["Si", "8f", 0, 0.0487, 0.6402], ["N", "8e", 0.25, 0.4044, 0.25], ["N", "8f", 0, 0.1012, 0.4201]], "relaxed_in": "r²SCAN", "starting_structure": "a measured one from the Crystallography Open Database"}, "values": {"electron_mass_mₑ": 0.98, "electron_masses_by_direction_mₑ": {"along c": 0.8, "along a": 1.1, "along b": 1.1}, "electron_density_of_states_mass_mₑ": 2.5, "effective_density_of_conduction_states_at_300_K_per_cm3": 9.8e+19, "conduction_bottom_at": "near k = (0.2, 0.5, 0)", "distance_to_the_next_conduction_band_eV": 0.0, "hole_mass_mₑ": 0.98, "hole_masses_by_direction_mₑ": {"along a": 0.67, "along c": 0.72, "along b": 5.5}, "hole_density_of_states_mass_mₑ": 1.3, "effective_density_of_valence_states_at_300_K_per_cm3": 3.6e+19, "valence_top_at": "zone-boundary point k = (0, 1, 0)", "distance_to_the_next_valence_band_eV": 0.19}, "ground_state": {"method": "r²SCAN", "program": "dft", "energy_above_hull_meV_per_atom": 0, "magnetic_order": "none"}, "run_times": {"this_property": ["r²SCAN single point with band energies, 2 runs (16 atoms, 45 k-points): 9 s (bands at 51 k-points) and 11 s (bands at 1 k-point) on 4 vCPUs.", "r²SCAN single point with band energies, 4 runs (16 atoms, 45 k-points): from 9 s to 12 s (both of those: bands at 320 k-points) on 16 vCPUs (AMD EPYC), summing to 42 s.", "BoltzTraP2, band interpolation and Boltzmann transport (16 atoms, 7 bands, 540 irreducible k-points): 6 s on 4 vCPUs (Intel Xeon).", "Together these used 13 vCPU-minutes."]}}